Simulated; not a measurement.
{"formula": "C6H12PN3", "space_group": "R3m", "property": "relaxed structure and formation energy", "method": {"name": "r²SCAN+rVV10", "program": "dft", "known_error": "On molecular and organic crystals with hydrogen in our tests, none with a Hubbard U, it put 14 formation energies 0.1 eV per atom below their measured enthalpies, and made volumes 5% too small, on average. Its competing phases and elements may have used any of our builds. Put on one zero, their energies agreed within 0.13 meV per atom in nine of ten, but about one magnetic run in fifty ended in another state."}, "notes": ["A learned potential took the relaxation's first steps, and DFT finished it. No distortion of lower symmetry was looked for, except any that an order of spins or orbitals brings, so the crystal may be unstable against one.", "The hull is built from a list of measured and predicted phases of these elements, in the same method. Most of those were relaxed by a learned potential and then loosely by DFT, which in a few left the potential's cell as it was.", "The formation energy leaves out zero-point energy, which matters with so much hydrogen.", "The cohesive energy is relative to free atoms, and not to free molecules.", "An organic compound can lie far above the hull and still keep, since its bonds change only over high barriers.", "A label such as C1 counts that element's sites, in the structure's order.", "The formation energy is relative to graphite, H₂ molecules, black P (measured enthalpies usually start from red P or else from white P, which lies higher) and N₂ molecules.", "Our list of phases has no other structure of this formula, so none was compared.", "In a crystal of molecules, the gap in r²SCAN+rVV10 was typically 35 to 45% narrower than by G₀W₀ in our tests."], "structure": {"cell": {"a": 9.339, "c": 6.889}, "sites": [["C", "9b", 0.0847, 0.9153, 0], ["C", "9b", 0.2343, 0.7657, 0.3906], ["H", "9b", 0.0841, 0.9159, 0.1589], ["H", "9b", 0.1486, 0.8514, 0.9472], ["H", "18c", 0.1038, 0.3982, 0.3496], ["P", "3a", 0, 0, 0.582], ["N", "9b", 0.2456, 0.7544, 0.6018]], "relaxed_in": "r²SCAN+rVV10", "before_relaxation": {"source": "a measured one from the Crystallography Open Database", "space_group": "R3m", "cell": {"a": 9.618, "c": 7.005}, "sites": [["C", "9b", 0.0822, 0.9178, 0], ["C", "9b", 0.2377, 0.7623, 0.3967], ["H", "9b", 0.0787, 0.9213, 0.1535], ["H", "9b", 0.1445, 0.8555, 0.957], ["H", "18c", 0.1126, 0.4084, 0.357], ["P", "3a", 0, 0, 0.5942], ["N", "9b", 0.248, 0.752, 0.6039]]}}, "values": {"formation_energy_eV_per_atom": -0.052, "energy_above_hull_meV_per_atom": 231, "cohesive_energy_eV_per_atom": 4.24, "band_gap_eV": 4.06, "gap_is_direct": false, "least_direct_gap_eV": 4.2, "density_g_per_cm3": 1.5, "volume_Å3_per_atom": 7.88, "magnetic_order": "none", "dimensions_of_bonding": 0, "is_polar": true, "nearest_neighbours_Å": {"C–H": 1.09, "C–N": 1.46, "C–P": 1.88}, "neighbours": {"C1": "2 H at 1.09 and 1.10 Å (110° apart) and 2 N at 1.46 Å (N–C–N 114°)", "C2": "2 H at 1.09 Å (109° apart), 1 N at 1.47 Å and 1 P at 1.88 Å (N–C–P 114°)", "H1, H2 and H3": "1 C at 1.09 to 1.10 Å", "P": "3 C at 1.88 Å", "N": "3 C (2 at 1.46 and 1 at 1.47 Å)"}, "lowest_mixture_of_other_formulas": [{"formula": "CH4", "space_group": "I-43m", "share_of_atoms": 0.455, "formation_energy_eV_per_atom": -0.258, "structure_is_from": "the Materials Project"}, {"formula": "P3N9H12", "space_group": "P2_1/c", "share_of_atoms": 0.364, "formation_energy_eV_per_atom": -0.457, "structure_is_from": "the Materials Project"}, {"formula": "C", "share_of_atoms": 0.182}], "energy_above_that_mixture_meV_per_atom": 231}, "measured": ["Measured at an unlisted temperature: a = 9.618 Å and c = 7.005 Å (Marsh et al., Acta Crystallographica B, 2001; COD 2103190). The relaxed volume is 7.3% smaller. In the measured cell, the relaxed fractional coordinates put every atom but H within 0.06 Å of its measured place, and every H within 0.11 Å. A measured place of H is often rough, above all where it was found with X-rays, which hardly see H and put it too near the atom that it is bonded to.", "Measured: volume 8.23 Å³/atom (100 K, diffraction).", "Measured: volume 8.50 Å³/atom (diffraction)."], "notes_on_the_results": {"notes": ["Its volume ends 7% smaller than in the measured structure from which it began. The calculation leaves out thermal and zero-point expansion.", "The strongest bonds, judged by their lengths, form separate C₆H₁₂PN₃ groups, and the shortest contact between those is H–H at 2.45 Å. Between atoms other than H it is C–N at 3.56 Å.", "The relaxed crystal is itself among the listed phases, and the Materials Project or the COD lists a sample in its space group.", "No moments survive from a start with parallel spins.", "The band gap is indirect, from the zone-boundary point k = (0.5, 0.5, 0) to the zone-boundary point k = (0.5, 0, 0.5). The least direct gap lies at the zone-boundary point k = (0, 1, 0.5). Here k is in the reciprocal axes of the conventional cell."]}, "run_times": {"relaxation_and_ground_state": ["The learned potential PET-MAD, first guess at the structure, which DFT may not use (22 atoms): 15 s on 4 vCPUs (Intel Xeon).", "r²SCAN+rVV10 single point (22 atoms, 4×4×4 k-mesh, spin-polarised): 15 s on 4 vCPUs (AMD EPYC).", "r²SCAN+rVV10 relaxation, 2 runs (22 atoms): 7 s (208 k-points, 2 steps) and 11 s (4×4×4 k-mesh, 10 steps) on 16 vCPUs (AMD EPYC).", "r²SCAN+rVV10 single point with band energies, 2 runs (22 atoms, 4×4×4 k-mesh): 7 s (bands at 63 k-points) and 7 s (bands at 51 k-points) on 16 vCPUs (AMD EPYC).", "r²SCAN+rVV10 single point with band energies (22 atoms, 4×4×4 k-mesh, bands at 24 k-points): 11 s on 4 vCPUs (AMD EPYC).", "Together these used 11 vCPU-minutes."]}}